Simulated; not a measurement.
{"formula": "C18H10BF2N3", "space_group": "P-1", "property": "Bader charges", "method": {"name": "r²SCAN+rVV10, with Bader's analysis of the density", "program": "our DFT code", "known_error": "In our tests on over 100 crystals, our DFT code's and VASP's mean charges of an element differed by 0.01 e in the median, and by about 0.3 e at most, in perchlorates, where our DFT code's match a calculation with all the electrons."}, "notes": ["Sites are numbered by element in the order of the structure's list, and are given only where an element's atoms differ by 0.05 e or more.", "A Bader charge is not an oxidation state: in a salt it's usually smaller, and in an alloy it also counts how the atoms share the space.", "Our own script averages the atoms' charges, and gives any maximum of the density on a bond between two like atoms of a non-metal or metalloid to those atoms."], "caution": "The crystal's structure or ground state is in some doubt; see the notes after the results.", "structure": {"cell": {"a": 7.17, "b": 9.019, "c": 11.394, "alpha": 80.47, "beta": 71.76, "gamma": 68.66}, "sites": [["C", "2i", 0.1956, 0.3342, 0.0383], ["C", "2i", 0.2107, 0.2753, 0.9295], ["C", "2i", 0.2064, 0.2389, 0.1489], ["C", "2i", 0.2359, 0.6244, 0.6271], ["C", "2i", 0.236, 0.4979, 0.5707], ["C", "2i", 0.2287, 0.08, 0.1479], ["C", "2i", 0.237, 0.113, 0.9253], ["C", "2i", 0.2437, 0.7637, 0.5583], ["C", "2i", 0.2415, 0.0234, 0.0373], ["C", "2i", 0.2469, 0.5172, 0.4472], ["C", "2i", 0.2464, 0.9416, 0.2358], ["C", "2i", 0.2511, 0.7797, 0.4326], ["C", "2i", 0.2495, 0.9255, 0.3592], ["C", "2i", 0.2545, 0.0521, 0.4142], ["C", "2i", 0.2651, 0.0279, 0.8232], ["C", "2i", 0.2661, 0.8611, 0.0541], ["C", "2i", 0.2965, 0.8662, 0.8398], ["C", "2i", 0.296, 0.7784, 0.9551], ["H", "2i", 0.1783, 0.4584, 0.039], ["H", "2i", 0.2036, 0.3544, 0.8472], ["H", "2i", 0.1999, 0.2914, 0.2296], ["H", "2i", 0.2275, 0.3866, 0.6204], ["H", "2i", 0.2308, 0.6124, 0.7241], ["H", "2i", 0.2424, 0.8644, 0.599], ["H", "2i", 0.2511, 0.4226, 0.3982], ["H", "2i", 0.2658, 0.0886, 0.7325], ["H", "2i", 0.3288, 0.8003, 0.7606], ["H", "2i", 0.3254, 0.6514, 0.9613], ["B", "2i", 0.2783, 0.6488, 0.2376], ["N", "2i", 0.2549, 0.6537, 0.3792], ["N", "2i", 0.2608, 0.1535, 0.4623], ["N", "2i", 0.2638, 0.8146, 0.1779], ["F", "2i", 0.1201, 0.6021, 0.2261], ["F", "2i", 0.4701, 0.5352, 0.1867]], "relaxed_in": "r²SCAN+rVV10", "starting_structure": "a measured one from the Crystallography Open Database"}, "values": {"mean_charges_e": {"C": 0.16, "H": 0.09, "B": 2.43, "N": -1.45, "F": -0.86}, "charges_of_unlike_sites_e": {"C1": -0.02, "C2": -0.02, "C3": -0.01, "C4": -0.02, "C5": 0.03, "C6": -0.02, "C7": 0.02, "C8": 0.0, "C9": -0.01, "C10": 0.47, "C11": 0.51, "C12": 0.5, "C13": 0.14, "C14": 0.91, "C15": -0.03, "C16": 0.36, "C17": -0.02, "C18": 0.02, "H1": 0.07, "H2": 0.07, "H3": 0.09, "H4": 0.1, "H5": 0.09, "H6": 0.09, "H7": 0.14, "H8": 0.06, "H9": 0.04, "H10": 0.1, "N1": -1.53, "N2": -1.3, "N3": -1.53}, "mean_basin_volumes_Å3": {"C": 10.0, "H": 6.4, "B": 1.2, "N": 16.0, "F": 15.9}}, "ground_state": {"method": "r²SCAN+rVV10", "program": "our DFT code", "energy_above_hull_meV_per_atom": 219, "magnetic_order": "none"}, "notes_on_the_results": {"notes": ["The remaining notes are on the crystal's structure and ground state.", "Its volume ends 6% smaller than in the measured structure from which it began. The calculation leaves out thermal and zero-point expansion.", "In our tests on crystals of molecules, so narrow a gap in r²SCAN+rVV10 was typically 25 to 40% narrower than HSE06's, which may itself be too narrow."]}, "run_times": {"this_property": ["Our DFT code, r²SCAN+rVV10 single point with Bader charges (68 atoms, 72 k-points): 52 s on 16 vCPUs (Intel Xeon)."]}}